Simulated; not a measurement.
{"formula": "Mg8NiCu2", "space_group": "C2/m", "property": "plasma frequency and Fermi velocity", "method": {"name": "r²SCAN", "program": "The DFT code and BoltzTraP2 26.3.1", "known_error": "In our tests on 28 metals, its plasma frequencies missed the measured ones by 13% in the median and were mostly too high, most of all in the magnets Fe and FeSn, at 1.7 and 2.6 times the measured."}, "notes": ["BoltzTraP2 interpolated the bands from 6344 irreducible k-points. The sums over the Fermi surface are at 300 K, without spin–orbit coupling. The plasma frequency is Drude's, unscreened. All electrons are taken to have one mean free path λ, which isn't calculated. Correlations that make electrons heavier are left out."], "values": {"plasma_frequency_eV": 5.96, "rms_fermi_velocity_1e5_m_per_s": 8.33, "resistivity_times_mean_free_path_1e-16_ohm_m2": 12.1, "lowest_plasma_frequency_eV": 5.2, "highest_plasma_frequency_eV": 6.34, "resistivity_times_mean_free_path_along_best_axis_1e-16_ohm_m2": 11.0, "resistivity_times_mean_free_path_along_worst_axis_1e-16_ohm_m2": 15.0}, "structure": {"cell": {"a": 14.966, "b": 4.517, "c": 6.374, "beta": 112.06}, "sites": [["Mg", "4i", 0.1005, 0, 0.4378], ["Mg", "4i", 0.1637, 0, 0.9386], ["Mg", "4i", 0.3111, 0, 0.73], ["Mg", "4i", 0.4767, 0, 0.2168], ["Ni", "2a", 0, 0, 0], ["Cu", "4i", 0.3186, 0, 0.3195]], "relaxed_in": "r²SCAN", "starting_structure": "a calculated one from the Alexandria database"}, "ground_state": {"method": "r²SCAN", "program": "dft", "energy_above_hull_meV_per_atom": 68, "magnetic_order": "none"}, "notes_on_the_results": {"notes": ["The plasma frequency is 6.34 eV at 8° from c, 6.27 along b and 5.20 at 8° from the normal to the bc plane, with a root mean square of 5.96. On their own k-mesh, these sums have 0.36 states per eV and atom at the Fermi level.", "The resistivity times λ is 11.0 × 10⁻¹⁶ Ω m² along b, 11.2 at 4° from c and 15.0 at 4° from the normal to the bc plane, with a harmonic mean of 12.1."]}, "run_times": {"this_property": ["r²SCAN single point with band energies, 14 runs (11 atoms, 243 k-points): from 14 s (bands at 112 k-points) to 38 s (bands at 1,269 k-points) on 16 vCPUs (AMD EPYC), summing to 5.0 min.", "BoltzTraP2, band interpolation and Boltzmann transport, 4 runs (11 atoms, 7 bands): from 8 s (112 irreducible k-points) to 27 s (2,118 irreducible k-points) on 4 vCPUs (AMD EPYC), summing to 58 s.", "BoltzTraP2, band interpolation and Boltzmann transport (11 atoms, 7 bands, 6,344 irreducible k-points): 92 s on 32 vCPUs (AMD EPYC).", "Together these used 2.2 vCPU-hours."]}}